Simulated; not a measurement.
{"material": "amorphous Al₀.₉Y₀.₁O₁.₅ on 4H-SiC", "family": "amorphous insulators on GaN and silicon carbide", "design": {"channel": "4H-SiC", "host": "Al", "guest": "Y", "share": 0.1, "nitrogen": 0}, "what": "one cell of amorphous Al₀.₉Y₀.₁O₁.₅", "formula": "Al43Y5O72", "method": "Quenched from the melt with the learned potential PET-MAD, which also gave the vibrations, and relaxed with its cell in r²SCAN (our DFT code). The gap with vibrations is from one snapshot, so its difference from the gap at rest is noisy. A gap is at Γ. It passes over one filled level for every 20 anions, and up to as many empty ones that are spread over fewer than ten atoms. Our DFT code is version 0.2.0, and VASP is version 6.6.1, in our patched build r10. PET-MAD gives forces in two ways, as the gradient of its energy and by a quicker direct prediction, which needn't agree with it. This cell was quenched with the gradient, and the glasses in the method's own check against measurements with the direct forces. The optical permittivity is from r²SCAN in VASP.", "check_against_measurements": {"summary": "Barriers for holes were compared with 18 photoemission values from three groups, mostly of simple oxides on GaN. A change of insulator within one group's values was 0.63 eV off, against 1.03 eV for predicting no change, but among the metal oxides alone it was hardly better than predicting no change. Barriers for electrons failed the same check (1.6 eV off, no better than no change), and oxynitrides, the interface's own dipole and the other properties are unchecked.", "properties": {"barrier for holes": {"bar": "missed, with an error in a change of 0.63 eV, where 0.5 was allowed and predicting no change gives 1.03", "least_change_taken_as_resolved": "0.65 eV"}}, "failed": {"barrier for electrons": "an error in a change of 1.63 eV, against a bar of 0.50 and 1.60 for predicting no change"}}, "known_limit": "Against 12 measured cases on GaN and SiC, ten of this method's conduction edges were within about 0.8 eV, as often high as low. MgO's was about 3 eV too low, and that of an oxide of Al and Ti 1.5 eV too high. So a change in the barrier for electrons between insulators was no better than predicting none.", "caveats": ["By our own rule, a cell is partly crystallised if its cations' strongest Bragg peak is over half a perfect crystal's. Glassy ones have 0.15 to 0.4 of it, and some lie between.", "The hybrid's gaps of these glasses can miss those of real films by about 2 eV either way. Silica's is 9.9 eV against a measured 8.9 (Afanas'ev and Stesmans, 2000), and MgO's barriers on GaN are 2.3 eV for holes and 0.1 for electrons, against a measured 1.2 and 2.8 (Supardan and colleagues, 2019)."], "quench_ps": 13.8, "partly_crystallised": false, "density_g_cm3": 3.46, "optical_permittivity_zz": 2.924, "gap_ev": {"r2scan": 4.717, "hse06": 5.767, "dielectric_dependent_pbe0": 7.427, "dielectric_dependent_pbe0_with_vibrations": 7.038}, "cations": {"Al": {"anions_around": 4.767, "median_bond_angstrom": 1.836}, "Y": {"anions_around": 7.8, "median_bond_angstrom": 2.342}}, "largest_force_left_ev_angstrom": 0.049, "structure_from_learned_potential": {"lattice_angstrom": [[11.019, 0.0, 0.0], [0.0, 11.019, 0.0], [0.0, 0.0, 11.019]], "sites_fractional": [["O", 0.4598, 0.6819, 0.4672], ["O", 0.9263, 0.4141, 0.7452], ["O", 0.1504, 0.1811, 0.3727], ["O", 0.4111, 0.1192, 0.3188], ["O", 0.9807, 0.0891, 0.8985], ["Al", 0.2622, 0.3618, 0.8729], ["Al", 0.7903, 0.3152, 0.7469], ["O", 0.8301, 0.1673, 0.7151], ["O", 0.7334, 0.7874, 0.2149], ["Y", 0.0817, 0.8524, 0.2583], ["O", 0.1693, 0.3896, 0.9995], ["O", 0.609, 0.0817, 0.5636], ["Al", 0.6517, 0.4422, 0.2287], ["O", 0.3096, 0.0945, 0.5467], ["Al", 0.7002, 0.2406, 0.0096], ["O", 0.7199, 0.0509, 0.3096], ["Al", 0.6024, 0.3647, 0.5994], ["O", 0.2727, 0.2661, 0.1784], ["O", 0.8928, 0.5306, 0.3762], ["Al", 0.4925, 0.5206, 0.4433], ["Al", 0.4961, 0.2673, 0.8358], ["Y", 0.2339, 0.9063, 0.6237], ["Al", 0.2201, 0.551, 0.618], ["Al", 0.7854, 0.4681, 0.0152], ["Al", 0.9497, 0.5136, 0.2125], ["O", 0.6516, 0.3876, 0.0633], ["O", 0.1853, 0.7716, 0.8426], ["O", 0.0422, 0.9772, 0.4423], ["Al", 0.3959, 0.2771, 0.2899], ["O", 0.9534, 0.7494, 0.4313], ["Y", 0.0003, 0.285, 0.9705], ["O", 0.8055, 0.319, 0.9166], ["O", 0.0923, 0.4338, 0.2568], ["Al", 0.0662, 0.118, 0.769], ["O", 0.6028, 0.7497, 0.6584], ["Al", 0.8802, 0.5698, 0.776], ["Y", 0.4167, 0.9579, 0.1758], ["O", 0.3009, 0.702, 0.6562], ["O", 0.4476, 0.0221, 0.7754], ["O", 0.7153, 0.7066, 0.4223], ["Al", 0.9882, 0.5965, 0.5112], ["Al", 0.7433, 0.0543, 0.662], ["Al", 0.5125, 0.6894, 0.9327], ["Al", 0.597, 0.7295, 0.3032], ["O", 0.1986, 0.3753, 0.5933], ["Al", 0.3015, 0.6525, 0.8231], ["O", 0.463, 0.6254, 0.7971], ["O", 0.9472, 0.696, 0.8532], ["O", 0.9137, 0.9529, 0.1961], ["O", 0.3318, 0.5147, 0.1437], ["Al", 0.3633, 0.671, 0.1319], ["O", 0.7988, 0.9362, 0.0038], ["Al", 0.6671, 0.9882, 0.443], ["Al", 0.1598, 0.1569, 0.2102], ["Al", 0.3204, 0.0562, 0.8677], ["O", 0.6281, 0.3399, 0.7584], ["O", 0.067, 0.6119, 0.6614], ["O", 0.7757, 0.5457, 0.1745], ["O", 0.5732, 0.559, 0.3098], ["O", 0.6812, 0.9695, 0.7767], ["Al", 0.0526, 0.3332, 0.657], ["Al", 0.0561, 0.7424, 0.7553], ["O", 0.3382, 0.2118, 0.8698], ["Al", 0.025, 0.1348, 0.46], ["O", 0.7987, 0.953, 0.5413], ["O", 0.3503, 0.7118, 0.9717], ["O", 0.9634, 0.6792, 0.2015], ["O", 0.5951, 0.1561, 0.9268], ["O", 0.3019, 0.3631, 0.3925], ["O", 0.845, 0.6186, 0.6232], ["Al", 0.1457, 0.4121, 0.4173], ["O", 0.2175, 0.0111, 0.2368], ["O", 0.5977, 0.5336, 0.5792], ["O", 0.5986, 0.9815, 0.1012], ["Al", 0.961, 0.0131, 0.0427], ["Al", 0.646, 0.9798, 0.9415], ["O", 0.3789, 0.5043, 0.5757], ["O", 0.2311, 0.7679, 0.1502], ["Al", 0.7471, 0.9522, 0.1733], ["O", 0.0421, 0.1685, 0.6149], ["O", 0.0315, 0.8611, 0.654], ["O", 0.939, 0.4484, 0.0663], ["O", 0.744, 0.3383, 0.3114], ["O", 0.5021, 0.3586, 0.2072], ["Al", 0.5492, 0.8821, 0.739], ["Al", 0.8373, 0.6881, 0.3164], ["O", 0.5104, 0.3548, 0.4632], ["Al", 0.7011, 0.6589, 0.5722], ["Al", 0.7933, 0.1878, 0.2739], ["Al", 0.433, 0.8355, 0.4577], ["Al", 0.85, 0.3646, 0.4403], ["O", 0.1156, 0.275, 0.8008], ["O", 0.0532, 0.8745, 0.0318], ["O", 0.1476, 0.5682, 0.4624], ["Al", 0.4747, 0.4465, 0.068], ["Al", 0.3561, 0.3419, 0.5495], ["O", 0.4486, 0.2556, 0.6604], ["O", 0.9989, 0.3902, 0.5076], ["Al", 0.2113, 0.4126, 0.1476], ["O", 0.562, 0.8361, 0.9006], ["O", 0.4602, 0.765, 0.2195], ["O", 0.0404, 0.1487, 0.1126], ["O", 0.29, 0.8931, 0.4196], ["O", 0.5616, 0.8872, 0.3799], ["Al", 0.9437, 0.8816, 0.5226], ["Al", 0.2765, 0.0596, 0.3916], ["O", 0.7719, 0.5747, 0.9004], ["O", 0.3102, 0.963, 0.9966], ["O", 0.759, 0.3499, 0.5706], ["Al", 0.4518, 0.0884, 0.6225], ["O", 0.1936, 0.024, 0.7758], ["O", 0.9016, 0.2074, 0.3908], ["Al", 0.2095, 0.8315, 0.9977], ["Al", 0.4662, 0.6409, 0.6371], ["Y", 0.8699, 0.7445, 0.0285], ["O", 0.5308, 0.5982, 0.0586], ["O", 0.7914, 0.1695, 0.1166], ["O", 0.4458, 0.9035, 0.6026], ["O", 0.4302, 0.3934, 0.925], ["O", 0.2447, 0.5054, 0.7884]]}, "structure_after_r2scan": {"lattice_angstrom": [[11.188, 0.223, -0.078], [0.223, 10.689, -0.015], [-0.078, -0.015, 11.069]], "sites_fractional": [["O", 0.4447, 0.6799, 0.4695], ["O", 0.9234, 0.41, 0.7541], ["O", 0.1455, 0.1993, 0.3771], ["O", 0.415, 0.1159, 0.3082], ["O", 0.9961, 0.0899, 0.9015], ["Al", 0.2662, 0.3625, 0.8739], ["Al", 0.791, 0.3104, 0.7491], ["O", 0.8318, 0.1559, 0.7241], ["O", 0.7356, 0.7939, 0.2187], ["Y", 0.0839, 0.8533, 0.2543], ["O", 0.1724, 0.3992, 0.997], ["O", 0.609, 0.0778, 0.5699], ["Al", 0.6505, 0.4438, 0.2282], ["O", 0.3313, 0.1392, 0.5297], ["Al", 0.7035, 0.2377, 0.0111], ["O", 0.7177, 0.0509, 0.3156], ["Al", 0.6012, 0.3562, 0.6003], ["O", 0.2723, 0.2664, 0.1774], ["O", 0.8917, 0.5277, 0.3723], ["Al", 0.4827, 0.5126, 0.4395], ["Al", 0.5011, 0.2684, 0.8352], ["Y", 0.2198, 0.8934, 0.6104], ["Al", 0.2213, 0.5442, 0.6135], ["Al", 0.78, 0.4717, 0.0163], ["Al", 0.9471, 0.513, 0.2109], ["O", 0.6512, 0.388, 0.0636], ["O", 0.1765, 0.762, 0.8491], ["O", 0.0495, 0.9734, 0.4513], ["Al", 0.4006, 0.2789, 0.2865], ["O", 0.9499, 0.7465, 0.4371], ["Y", 0.0062, 0.2991, 0.9611], ["O", 0.8077, 0.3169, 0.924], ["O", 0.0911, 0.4301, 0.2518], ["Al", 0.0727, 0.1148, 0.7689], ["O", 0.5949, 0.7475, 0.6516], ["Al", 0.8647, 0.5703, 0.7796], ["Y", 0.417, 0.9677, 0.1632], ["O", 0.2936, 0.701, 0.6565], ["O", 0.4584, 0.0241, 0.7817], ["O", 0.7135, 0.701, 0.4205], ["Al", 0.9881, 0.5858, 0.5103], ["Al", 0.7437, 0.0469, 0.6669], ["Al", 0.5145, 0.6831, 0.9299], ["Al", 0.5997, 0.7329, 0.2992], ["O", 0.1984, 0.3673, 0.5855], ["Al", 0.302, 0.6507, 0.8219], ["O", 0.4619, 0.6239, 0.7933], ["O", 0.9421, 0.6906, 0.8526], ["O", 0.9151, 0.9602, 0.1982], ["O", 0.3347, 0.5153, 0.144], ["Al", 0.3721, 0.6732, 0.1297], ["O", 0.8002, 0.9385, 0.0033], ["Al", 0.667, 0.9867, 0.4461], ["Al", 0.1519, 0.1704, 0.2115], ["Al", 0.3247, 0.0533, 0.8613], ["O", 0.6331, 0.3432, 0.7611], ["O", 0.067, 0.6041, 0.6582], ["O", 0.7722, 0.5435, 0.1741], ["O", 0.5667, 0.5594, 0.311], ["O", 0.6846, 0.9573, 0.7772], ["Al", 0.0555, 0.3376, 0.6585], ["Al", 0.0518, 0.7327, 0.7586], ["O", 0.3428, 0.2117, 0.8703], ["Al", 0.0281, 0.1369, 0.4632], ["O", 0.8, 0.951, 0.5416], ["O", 0.3533, 0.7135, 0.9684], ["O", 0.9613, 0.6817, 0.2068], ["O", 0.6023, 0.156, 0.9243], ["O", 0.3079, 0.3707, 0.3859], ["O", 0.8378, 0.6144, 0.6254], ["Al", 0.149, 0.4016, 0.4139], ["O", 0.2121, 0.0203, 0.2403], ["O", 0.5928, 0.5283, 0.5734], ["O", 0.5984, 0.9831, 0.0979], ["Al", 0.962, 0.0208, 0.0462], ["Al", 0.6468, 0.9772, 0.9395], ["O", 0.3776, 0.4944, 0.5757], ["O", 0.2347, 0.7672, 0.149], ["Al", 0.7481, 0.9636, 0.1708], ["O", 0.0414, 0.1693, 0.6174], ["O", 0.0267, 0.8603, 0.6612], ["O", 0.9384, 0.4694, 0.0555], ["O", 0.7414, 0.3396, 0.3162], ["O", 0.5066, 0.3527, 0.2046], ["Al", 0.5496, 0.8789, 0.7408], ["Al", 0.8383, 0.6936, 0.3211], ["O", 0.5107, 0.341, 0.462], ["Al", 0.6954, 0.6527, 0.5685], ["Al", 0.7931, 0.1855, 0.2805], ["Al", 0.4345, 0.84, 0.4613], ["Al", 0.8471, 0.3668, 0.444], ["O", 0.1221, 0.276, 0.7989], ["O", 0.054, 0.8749, 0.0382], ["O", 0.1455, 0.5645, 0.4583], ["Al", 0.4755, 0.4423, 0.069], ["Al", 0.3569, 0.3203, 0.5446], ["O", 0.459, 0.2579, 0.67], ["O", 0.9937, 0.3978, 0.5147], ["Al", 0.2128, 0.4199, 0.1458], ["O", 0.5637, 0.8314, 0.9012], ["O", 0.4627, 0.7738, 0.217], ["O", 0.0312, 0.1652, 0.1158], ["O", 0.2924, 0.9061, 0.4239], ["O", 0.5619, 0.8854, 0.3881], ["Al", 0.9445, 0.8817, 0.5264], ["Al", 0.2841, 0.0715, 0.387], ["O", 0.758, 0.582, 0.901], ["O", 0.3022, 0.9655, 0.9915], ["O", 0.7587, 0.343, 0.5729], ["Al", 0.4545, 0.0883, 0.6264], ["O", 0.2062, 0.0223, 0.7598], ["O", 0.9036, 0.2072, 0.393], ["Al", 0.2079, 0.8303, 0.9976], ["Al", 0.462, 0.6336, 0.6336], ["Y", 0.8739, 0.743, 0.0303], ["O", 0.5273, 0.5977, 0.0627], ["O", 0.7824, 0.1574, 0.1245], ["O", 0.434, 0.9122, 0.6059], ["O", 0.4321, 0.3955, 0.9256], ["O", 0.2485, 0.5017, 0.7837]]}, "run_times": ["r²SCAN and HSE06 on the channel's crystal in our DFT code (8 atoms): 8 s on 16 vCPUs (Intel Xeon).", "melt and quench of the insulator on the channel with PET-MAD, 10 runs (290 atoms): 771 to 1,997 s each on 16 vCPUs (AMD EPYC, Intel Xeon).", "r²SCAN relaxation of the stack in our DFT code, 10 runs (386 atoms): 148 to 432 s each on 16 vCPUs (AMD EPYC, Intel Xeon).", "melt, quench and vibrations of the glass with PET-MAD, on its energy's gradient, 6 runs (120 atoms): 4,502 to 6,477 s each on 4 vCPUs (AMD EPYC).", "r²SCAN relaxation of the glass in our DFT code, 6 runs (120 atoms): 83 to 500 s each on 16 vCPUs (AMD EPYC, Intel Xeon).", "levels of the glass in our DFT code, once with HSE06 and twice with dielectric-dependent PBE0, 6 runs (120 atoms): 126 to 377 s each on 16 vCPUs (AMD EPYC, Intel Xeon)."]}